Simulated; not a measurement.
{"material": "amorphous SiO₂/largely crystalline HfO₂ with an oxide layer of Ga, at 10.9×10¹⁴ cations/cm²", "family": "thinner and thicker dipole layers between amorphous silica and largely crystalline hafnia", "design": {"dopant": "Ga", "codopant": null, "share": 50, "cations": 12}, "added_cations_1e14_per_cm2": {"Ga": 10.88}, "method": "Learned potentials made this structure. NEP89 quenched the two films, and PET-MAD relaxed them, and then, with every mass set to 25 u, melted the middle of the stack at 5000 K, held it at 3200 K for 4.5 ps, cooled it to 1400 K in 9 ps and then to 100 K, and relaxed it. r²SCAN at 500 eV (PAW, Γ point, dipole correction) then relaxed it for up to 12 steps, towards 0.12 eV/Å. Atoms tagged 0 stayed where the potentials put them, and those tagged 2 moved as one body. The undoped stacks' and crystalline oxides' values were calculated beforehand in the DFT code, with the same PAW files. A threshold shift is the vacuum step of a blank, which is the same stack with a layer of HfO₂, less this stack's. The blank's layer has as many cations as this one. What HSE06 adds to the blank is taken from a blank with eight. No cell was tested for whether bonds still join the silica to the hafnia.", "check_against_measurements": "At this dose the method failed its check. With La, Al and Y, mean shifts from the blank were 0.37 V off, where predicting no shift gives 0.29, though the three came out in the measured order. From the stack with no layer, which wasn't the check's zero, they were 0.20 V off. The measured values were interpolated or scaled from other doses, and the other elements and quantities are unchecked at this one. No measured shift was compared for Ga.", "limits": "There is no silicon channel, gate metal or fixed charge, and the layer was put at the interface by hand. The potentials have no explicit long-range electrostatics. PET-MAD's energies favour large dipoles more than r²SCAN's do, so it probably exaggerates differences between layers. The slab's free faces can set its gap. The melt's height is fixed by an assumed volume for each oxide, which the added thickness mostly repeats.", "note": "This is one small glass. Its step scatters from glass to glass by 0.6 to 1.2 V, depending on the layer, so only the mean of many is a prediction. A state's shares are as the DFT code divides it among the atoms, and another division would give other shares.", "zero_of_the_shifts": "The blank only adds HfO₂ to HfO₂, which should shift nothing, yet its vacuum step lies 0.41 ± 0.05 V from that of the stack with no layer, for an unknown cause. So the zero of these shifts is unsure by about that much, and those from the blank were mostly more negative than the measured ones.", "threshold_shift_of_all_cells_V": {"mean": 0.132, "standard_error": 0.076, "cells": 128, "mean_from_the_stack_with_no_layer": 0.542}, "r2SCAN": {"vacuum_step_hafnia_less_silica_eV": -1.382, "slab_gap_eV": 3.6, "highest_filled_state_shares": {"O": 0.93, "Si": 0.0, "Hf": 0.04, "Ga": 0.03}, "lowest_empty_state_shares": {"O": 0.55, "Si": 0.02, "Hf": 0.07, "Ga": 0.36}, "threshold_shift_V": -0.642, "largest_force_left_eV_per_angstrom": 0.116, "dopants": {"Ga": {"effective_coordination_number": 3.98, "oxygen_bond_angstrom": 1.861, "share_of_its_oxygens_on_Si": 0.33, "share_of_its_oxygens_on_Hf": 0.48}}, "Si_O_Si_bridges": 40, "oxygens_on_one_Si": 16, "O_O_bonds": 0}, "structure_from_the_learned_potentials": {"cell_angstrom": [10.5, 10.5, 30.0], "elements": "O Si Si Si O O O Si O O O O O O O Si O O Si Si O O Si O O Si O O Si O Si O Si O Si O O O Si O O O O O Si Si O O O Si O O O O Si O O Si O O O O O Si O Si O Si Si Si O O O O O Hf O Hf O O Hf Hf Hf Hf Hf O O O Hf O O O O Hf O Hf O O O O O O O O O O O O O Hf O Hf Hf O Hf Hf O O O O Hf Hf O O O Hf O O Hf O Hf Hf Hf O O O Hf O O O O Hf O O Ga O Ga O Ga O O O O Ga O Ga O Ga O O O O Ga Ga Ga Ga Ga Ga O O O O O O", "tags": "111010100110101011000100100011101000011111101111011010101000010100111010111121111111212121222221221212221222122122211111211122211122221122122121111111111111111111111111111111", "positions_angstrom": [[5.096, 5.56, 11.201], [6.375, 9.29, 10.66], [1.53, 6.664, 19.518], [6.634, 8.382, 7.665], [6.899, 6.813, 12.637], [3.826, 2.789, 8.98], [9.534, 8.607, 13.171], [9.465, 2.589, 8.432], [0.504, 2.255, 7.968], [7.723, 9.2, 11.49], [10.146, 8.833, 10.59], [0.215, 10.23, 7.926], [1.769, 7.824, 13.309], [9.564, 5.928, 6.245], [5.654, 0.115, 11.22], [0.152, 10.073, 6.291], [3.546, 9.593, 12.548], [7.268, 4.145, 16.246], [8.408, 1.641, 5.996], [4.251, 2.934, 7.44], [5.741, 6.997, 7.666], [4.8, 1.008, 13.729], [5.97, 5.375, 7.587], [7.142, 5.053, 6.524], [7.55, 4.589, 11.458], [5.689, 0.572, 6.258], [8.088, 7.968, 7.121], [10.138, 7.206, 8.555], [10.419, 1.602, 11.063], [10.09, 2.156, 15.819], [6.184, 4.498, 10.608], [8.391, 1.663, 7.63], [3.911, 2.753, 10.604], [6.766, 9.087, 9.107], [2.854, 0.858, 6.303], [1.548, 0.157, 5.631], [4.211, 0.313, 5.588], [1.113, 0.946, 10.15], [10.273, 7.284, 10.157], [9.26, 6.461, 11.181], [5.477, 3.077, 10.869], [9.62, 0.499, 11.898], [2.87, 3.755, 11.395], [4.683, 4.481, 7.141], [3.3, 8.408, 13.587], [5.406, 6.902, 12.029], [5.341, 8.092, 10.963], [9.396, 2.349, 10.031], [3.076, 2.492, 6.378], [6.075, 3.542, 17.134], [1.369, 4.946, 13.143], [6.43, 4.784, 9.023], [1.258, 6.715, 10.502], [9.149, 4.119, 8.036], [8.18, 5.857, 12.278], [2.651, 0.53, 7.914], [3.415, 8.167, 18.973], [9.586, 7.378, 7.022], [9.504, 0.503, 5.597], [8.792, 3.213, 5.597], [6.974, 1.133, 5.407], [3.528, 1.39, 11.372], [6.045, 9.573, 6.752], [4.448, 0.416, 12.28], [5.433, 1.809, 7.294], [8.686, 4.574, 6.542], [0.562, 2.63, 12.121], [9.262, 9.426, 11.825], [1.833, 3.484, 12.637], [1.196, 0.878, 8.547], [4.616, 4.885, 14.733], [10.424, 8.464, 6.125], [8.369, 7.852, 20.944], [2.318, 1.906, 16.56], [1.45, 3.019, 20.982], [3.416, 3.652, 15.729], [10.206, 1.256, 22.778], [3.297, 3.857, 20.499], [5.052, 7.846, 20.889], [5.215, 2.315, 16.392], [5.028, 1.4, 19.282], [10.117, 3.825, 20.391], [10.236, 9.446, 20.414], [6.756, 9.315, 20.451], [6.706, 5.035, 24.166], [8.466, 5.185, 21.082], [4.957, 8.987, 24.531], [3.251, 2.548, 19.008], [4.957, 7.619, 23.06], [0.397, 2.917, 18.603], [3.201, 3.784, 22.581], [6.705, 6.503, 22.772], [10.209, 3.784, 22.584], [10.205, 5.033, 24.169], [3.203, 1.255, 22.775], [1.622, 1.218, 18.436], [4.953, 3.738, 24.531], [1.458, 8.984, 24.532], [0.231, 5.759, 19.944], [10.204, 6.503, 22.776], [4.966, 10.443, 20.751], [1.458, 3.737, 24.543], [1.455, 0.926, 24.593], [8.455, 0.93, 24.592], [5.488, 9.814, 16.439], [8.452, 6.182, 24.59], [6.712, 3.782, 22.583], [4.956, 0.928, 24.585], [6.243, 3.059, 18.696], [4.956, 2.369, 23.06], [6.713, 9.032, 22.577], [3.547, 9.064, 17.096], [1.455, 7.618, 23.058], [1.454, 6.18, 24.59], [8.456, 7.62, 23.058], [8.66, 6.438, 19.496], [3.618, 0.122, 18.526], [6.771, 0.401, 19.057], [9.741, 8.182, 18.863], [1.476, 7.862, 20.715], [10.206, 10.28, 24.164], [3.266, 9.398, 20.494], [2.839, 5.699, 19.655], [5.01, 2.594, 20.941], [3.207, 6.504, 22.776], [6.708, 10.284, 24.162], [10.208, 9.033, 22.576], [8.506, 10.371, 20.773], [6.838, 4.141, 20.416], [4.997, 5.062, 20.573], [1.455, 2.371, 23.067], [8.458, 2.373, 23.065], [3.205, 10.28, 24.162], [8.461, 3.738, 24.542], [1.603, 0.003, 20.349], [8.675, 9.594, 16.674], [3.204, 5.032, 24.167], [6.709, 1.254, 22.773], [0.952, 10.496, 14.365], [4.957, 6.18, 24.593], [8.459, 8.987, 24.534], [4.903, 6.649, 19.22], [3.205, 9.032, 22.575], [6.63, 8.242, 18.693], [5.75, 0.823, 15.263], [10.146, 0.374, 18.881], [9.56, 3.424, 17.323], [4.865, 4.665, 17.283], [0.407, 8.822, 14.281], [3.277, 8.75, 15.138], [2.334, 2.78, 14.053], [8.817, 4.39, 18.826], [9.726, 5.173, 16.47], [6.971, 8.701, 16.903], [6.995, 6.942, 15.961], [10.386, 8.927, 17.283], [2.084, 4.925, 16.156], [5.268, 6.068, 15.934], [7.457, 0.889, 14.817], [8.324, 1.997, 17.604], [8.802, 5.484, 13.713], [8.447, 2.549, 20.726], [8.218, 5.558, 15.434], [1.469, 6.4, 12.209], [8.665, 0.949, 16.098], [0.812, 6.127, 16.445], [8.466, 1.198, 19.302], [1.2, 1.564, 15.122], [4.54, 7.247, 17.119], [1.506, 9.845, 17.333], [6.783, 5.81, 19.12], [1.34, 7.05, 17.961], [4.291, 7.178, 13.184], [0.164, 7.771, 15.782]]}, "structure_after_r2SCAN": {"cell_angstrom": [10.5, 10.5, 30.0], "elements": "O Si Si Si O O O Si O O O O O O O Si O O Si Si O O Si O O Si O O Si O Si O Si O Si O O O Si O O O O O Si Si O O O Si O O O O Si O O Si O O O O O Si O Si O Si Si Si O O O O O Hf O Hf O O Hf Hf Hf Hf Hf O O O Hf O O O O Hf O Hf O O O O O O O O O O O O O Hf O Hf Hf O Hf Hf O O O O Hf Hf O O O Hf O O Hf O Hf Hf Hf O O O Hf O O O O Hf O O Ga O Ga O Ga O O O O Ga O Ga O Ga O O O O Ga Ga Ga Ga Ga Ga O O O O O O", "tags": "111010100110101011000100100011101000011111101111011010101000010100111010111121111111212121222221221212221222122122211111211122211122221122122121111111111111111111111111111111", "positions_angstrom": [[5.28, 5.509, 11.268], [6.575, 9.256, 10.68], [2.331, 6.532, 19.189], [6.634, 8.382, 7.665], [7.2, 6.668, 12.667], [3.826, 2.789, 8.98], [9.754, 8.582, 13.171], [9.465, 2.589, 8.432], [0.504, 2.255, 7.968], [7.973, 9.105, 11.411], [10.435, 8.785, 10.63], [0.215, 10.23, 7.926], [2.106, 7.779, 13.068], [9.564, 5.928, 6.245], [5.933, 0.126, 11.214], [0.152, 10.073, 6.291], [3.908, 9.56, 12.52], [7.946, 3.977, 15.994], [8.408, 1.641, 5.996], [4.251, 2.934, 7.44], [5.741, 6.997, 7.666], [5.142, 1.049, 13.681], [5.97, 5.375, 7.587], [7.142, 5.053, 6.524], [7.732, 4.501, 11.348], [5.689, 0.572, 6.258], [8.088, 7.968, 7.121], [10.138, 7.206, 8.555], [10.506, 1.626, 11.068], [10.667, 2.104, 15.518], [6.311, 4.445, 10.597], [8.391, 1.663, 7.63], [4.025, 2.713, 10.573], [6.766, 9.087, 9.107], [2.854, 0.858, 6.303], [1.548, 0.157, 5.631], [4.211, 0.313, 5.588], [1.186, 0.966, 10.146], [10.446, 7.251, 10.116], [9.422, 6.416, 11.079], [5.592, 3.03, 10.827], [9.757, 0.481, 11.892], [2.988, 3.741, 11.304], [4.683, 4.481, 7.141], [3.606, 8.346, 13.494], [5.704, 6.813, 12.094], [5.608, 8.035, 11.071], [9.454, 2.347, 10.041], [3.076, 2.492, 6.378], [6.744, 3.426, 16.897], [1.626, 4.951, 13.113], [6.43, 4.784, 9.023], [1.419, 6.598, 10.356], [9.149, 4.119, 8.036], [8.443, 5.718, 12.18], [2.651, 0.53, 7.914], [4.148, 7.988, 18.743], [9.586, 7.378, 7.022], [9.504, 0.503, 5.597], [8.792, 3.213, 5.597], [6.974, 1.133, 5.407], [3.72, 1.346, 11.369], [6.045, 9.573, 6.752], [4.722, 0.429, 12.253], [5.433, 1.809, 7.294], [8.686, 4.574, 6.542], [0.694, 2.655, 12.107], [9.488, 9.39, 11.815], [2.006, 3.471, 12.582], [1.196, 0.878, 8.547], [5.283, 4.657, 14.476], [10.424, 8.464, 6.125], [9.137, 7.695, 20.628], [2.966, 1.741, 16.298], [2.233, 2.834, 20.656], [4.028, 3.483, 15.473], [10.989, 1.081, 22.466], [4.084, 3.711, 20.191], [5.831, 7.683, 20.592], [5.851, 2.189, 16.226], [5.772, 1.244, 18.98], [10.899, 3.677, 20.092], [10.968, 9.281, 20.137], [7.49, 9.149, 20.145], [7.489, 4.86, 23.854], [9.283, 5.042, 20.799], [5.74, 8.812, 24.218], [4.013, 2.42, 18.691], [5.741, 7.444, 22.748], [1.111, 2.775, 18.298], [3.985, 3.61, 22.268], [7.489, 6.328, 22.46], [10.992, 3.61, 22.271], [10.989, 4.859, 23.857], [3.987, 1.081, 22.463], [2.342, 1.089, 18.218], [5.736, 3.563, 24.219], [2.242, 8.809, 24.22], [1.024, 5.593, 19.55], [10.988, 6.329, 22.464], [5.724, 10.295, 20.465], [2.241, 3.562, 24.231], [2.238, 0.752, 24.281], [9.239, 0.755, 24.28], [6.078, 9.65, 16.111], [9.235, 6.007, 24.278], [7.496, 3.608, 22.271], [5.74, 0.753, 24.273], [6.97, 2.933, 18.438], [5.74, 2.194, 22.747], [7.496, 8.857, 22.265], [4.168, 8.895, 16.881], [2.238, 7.444, 22.745], [2.238, 6.006, 24.278], [9.24, 7.446, 22.746], [9.465, 6.275, 19.197], [4.323, -0.036, 18.285], [7.506, 0.245, 18.76], [10.469, 8.044, 18.56], [2.222, 7.682, 20.42], [10.989, 10.106, 23.851], [4.02, 9.26, 20.218], [3.614, 5.539, 19.346], [5.761, 2.433, 20.641], [3.991, 6.33, 22.464], [7.491, 10.109, 23.85], [10.991, 8.858, 22.264], [9.24, 10.21, 20.49], [7.634, 4.015, 20.121], [5.782, 4.914, 20.256], [2.238, 2.197, 22.754], [9.241, 2.198, 22.752], [3.988, 10.105, 23.85], [9.244, 3.564, 24.229], [2.328, -0.167, 20.103], [9.298, 9.513, 16.377], [3.988, 4.858, 23.855], [7.493, 1.08, 22.46], [1.349, 10.397, 14.157], [5.741, 6.006, 24.281], [9.242, 8.812, 24.221], [5.672, 6.492, 18.892], [3.988, 8.857, 22.263], [7.248, 8.133, 18.364], [6.31, 0.726, 15.045], [10.863, 0.232, 18.609], [10.235, 3.28, 17.047], [5.585, 4.588, 17.056], [0.76, 8.737, 14.103], [3.545, 8.683, 15.029], [2.716, 2.734, 13.865], [9.529, 4.212, 18.57], [10.401, 5.078, 16.247], [7.602, 8.581, 16.579], [7.634, 6.808, 15.706], [11.019, 8.907, 17.025], [2.769, 4.816, 15.915], [5.896, 5.924, 15.625], [8.002, 0.798, 14.545], [9.014, 1.847, 17.35], [9.228, 5.286, 13.5], [9.224, 2.391, 20.441], [8.859, 5.427, 15.257], [1.738, 6.315, 12.045], [9.256, 0.87, 15.791], [1.49, 6.039, 16.192], [9.194, 1.044, 19.029], [1.768, 1.422, 14.93], [5.179, 7.111, 16.791], [2.168, 9.75, 17.138], [7.578, 5.705, 18.843], [2.161, 6.964, 17.641], [4.64, 7.111, 13.277], [0.713, 7.652, 15.586]]}, "run_times": ["melt and quench of 2 cells with the learned potential PET-MAD, 64 runs (174 atoms): 2,351 to 6,699 s each on 4 vCPUs (AMD EPYC, Intel Xeon).", "r²SCAN relaxation, 128 runs (174 atoms): 99 to 1,350 s each on 16 vCPUs (AMD EPYC, Intel Xeon).", "HSE06 single point, 4 runs (174 atoms): 418 to 975 s each on 16 vCPUs (AMD EPYC, Intel Xeon)."]}